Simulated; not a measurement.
{"formula": "Cs2NaMoCl6", "space_group": "Fm-3m", "property": "band gap", "method": {"name": "HSE06, without phonons or spin–orbit coupling", "program": "dft", "known_error": "In our one test on a magnet of a 4d or 5d metal HSE06's gap was about 2 eV wider than the measured one, and in 44 magnetic insulators of 3d metals it missed by 0.7 eV on average."}, "notes": ["Whether the gap is direct is judged in the zone of the magnetic cell, which is twice as large as the crystal's primitive cell and folds its bands.", "Excitations within a partly filled d shell can absorb light far below this gap.", "An atomic sphere holds only a third to three quarters of a 4d or 5d ion's spin.", "The remaining notes are on the crystal's structure and ground state.", "r²SCAN+U+rVV10 can choose the wrong magnetic order, or give one to a crystal that really has none."], "caution": "The crystal's structure or ground state is in some doubt; see the notes after the results.", "values": {"band_gap_eV": 3.61, "gap_type": "direct", "least_direct_gap_eV": 3.61, "sizes_of_the_largest_moments_within_atomic_spheres_μB": {"Mo": 2.11}}, "structure": {"cell": {"a": 10.371}, "sites": [["Cs", "8c", 0.25, 0.25, 0.25], ["Na", "4a", 0, 0, 0], ["Mo", "4b", 0.5, 0.5, 0.5], ["Cl", "24e", 0.2618, 0, 0]], "relaxed_in": "r²SCAN+U+rVV10 (U = 2.7 eV on Mo)", "starting_structure": "a calculated one from the Materials Project"}, "ground_state": {"method": "r²SCAN+U+rVV10", "program": "dft", "energy_above_hull_meV_per_atom": 0, "band_gap_eV": 3.5, "magnetic_order": "antiferromagnetic"}, "notes_on_the_results": {"notes": ["The remaining notes are on the crystal's structure and ground state.", "The gap in r²SCAN+U+rVV10 may be too narrow, but a U on Mo or W can also open a gap in a crystal that is really a metal."]}, "run_times": {"this_property": ["HSE06 single point with band energies (20 atoms, 18 k-points, bands at 4 k-points, spin-polarised): 59 s on 16 vCPUs (Intel Xeon).", "PBEsol+U single point (20 atoms, 4 k-points, spin-polarised): 6 s on 4 vCPUs (AMD EPYC 9R45).", "HSE06 single point (20 atoms, 18 k-points, spin-polarised): 4.2 min on 16 vCPUs (AMD EPYC).", "Together these used 83 vCPU-minutes."]}}